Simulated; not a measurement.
{"formula": "Zn2V0.5P1.5O7", "space_group": "C2/m", "property": "random alloy", "of": {"alloy": "Zn2(V1-xPx)2O7", "x": 0.75}, "method": {"name": "r²SCAN on a special quasirandom cell of 110 atoms, at 0 K and without the entropy of mixing; the gap is HSE06's without spin–orbit coupling, self-consistent on one k-point, plus what a dense mesh adds in the end members, and with degenerate band edges averaged", "program": "The DFT code, and icet 4.0 for the arrangement"}, "notes": ["In our tests two codes' mixing energies differed by up to 1.3 meV per atom, which here would be 0.04 eV in the interaction parameter.", "The distances are means over each shared site's 4 nearest atoms in the structure that is given, and leave out any bond that the cell has formed since.", "Coordinates of k are in the reciprocal axes of the conventional cell."], "caution": "Some of these results are doubtful; see the notes after them.", "structure": {"cell": {"a": 6.834, "b": 8.26, "c": 4.661, "beta": 107.6}, "sites": [["Zn", "4g", 0, 0.3142, 0], [{"V": 0.25, "P": 0.75}, "4i", 0.2052, 0, 0.4105], ["O", "2c", 0, 0, 0.5], ["O", "4i", 0.3824, 0, 0.7156], ["O", "8j", 0.2057, 0.1538, 0.2249]], "relaxed_in": "r²SCAN", "starting_structure": "one between the relaxed Zn2V2O7 and Zn2P2O7, both begun in the structure of Zn2V2O7, which is a calculated one from the Materials Project"}, "values": {"band_gap_eV": 4.34, "band_gap_with_spin_orbit_eV": 4.34, "gap_type": null, "bowing_at_this_x_eV": null, "end_members_gaps_in_this_structure_eV": {"Zn2V2O7": 3.58, "Zn2P2O7": 5.94}, "mixing_energy_meV_per_atom": -7.3, "interaction_parameter_eV_per_shared_site": -0.215, "formation_energy_eV_per_atom": -2.196, "density_g_per_cm3": 4.17, "volume_Å3_per_atom": 11.4, "volume_above_vegards_law_percent": 2.8, "mean_lengths_of_the_given_structures_bonds_Å": {"V–O": 1.71, "P–O": 1.54}}, "ground_state": {"method": "r²SCAN", "program": "dft", "energy_above_hull_meV_per_atom": 6}, "notes_on_the_results": {"notes": ["The cell didn't keep the structure that is given, since its atoms lie 0.31 Å (rms) from their sites, so its values are those of a distorted form.", "The conduction bottom has only 20% of its weight at Γ, unlike an end member's, so the gap counts as neither direct nor indirect. It may be narrower in a larger cell.", "The bowing has no value, since a band edge is unlike the end members'. Taken as they stand, the gaps would give 6.01 eV.", "That figure is of the gap from zone-boundary point k = (0, 0, 0.5) to Γ, which is 4.05 eV in Zn2V2O7 and 5.94 in Zn2P2O7.", "By a learned potential, Zn2V2O7 would distort in this structure and gain 10 meV per atom. Its energy and volume leave that out, while the alloy's cell was free to distort, so the mixing energy may be too low, and the departure from Vegard's law may be the distortion's.", "Among measured and predicted phases the hull is of Zn3(PO4)2 (C2/c), VO(PO4) (P4/n) and Zn2V2O7 (C2/c), and lies 13 meV per atom below the end members in this structure, from which the mixing energy is taken.", "The structure is the supercell's average, in Zn2V2O7's symmetry, and the atoms lie up to 0.77 Å from its sites. A learned potential took the relaxation's first steps, and DFT finished it.", "The formation energy is relative to hcp Zn, black P (measured enthalpies usually start from red P or else from white P, which lies higher), bcc V and O₂ molecules."], "on_the_method": {"known_error": "In our tests on 35 oxides of early transition metals to which it gave over 4 eV, HSE06's gap was always wider than the measured one, mostly an edge of absorption, by 1.0 eV on average."}}, "run_times": {"this_property": ["r²SCAN single point, 2 runs (11 atoms): 9 s (80 k-points, spin-polarised) and 16 s (288 k-points) on 4 vCPUs (Intel Xeon).", "r²SCAN relaxation (11 atoms, 80 k-points, 7 steps): 14 s on 4 vCPUs (Intel Xeon 6975P-C).", "r²SCAN single point with band energies, 3 runs (11 atoms, 80 k-points): from 5 s (bands at 11 k-points) to 14 s (bands at 145 k-points) on 4 vCPUs (AMD EPYC), summing to 28 s.", "The learned potential PET-MAD, first guess at the structure, which DFT may not use (11 atoms): 13 s on 4 vCPUs (Intel Xeon).", "r²SCAN single point, 5 runs (11 atoms): from 10 s (80 k-points, spin-polarised) to 20 s (324 k-points) on 4 vCPUs (Intel Xeon), summing to 66 s.", "r²SCAN relaxation, 3 runs (11 atoms): from 8 s (48 k-points, 2 steps) to 19 s (75 k-points, 9 steps) on 4 vCPUs (Intel Xeon), summing to 40 s.", "r²SCAN relaxation (110 atoms, 2×2×2 k-mesh, 6 steps): 85 s on 16 vCPUs (Intel Xeon).", "r²SCAN single point with band energies, 2 runs: 6 s (11 atoms, 80 k-points, bands at 173 k-points) and 16 s (110 atoms, 1 k-point, bands at 2 k-points) on 16 vCPUs (Intel Xeon).", "r²SCAN single point with band energies, 3 runs (11 atoms): from 6 s (10 k-points, bands at 5 k-points) to 7 s (80 k-points, bands at 20 k-points) on 4 vCPUs (Intel Xeon), summing to 19 s.", "The learned potential PET-MAD, relaxations of the shaken end members, with the choice of their supercell (110 atoms): 3.8 min on 4 vCPUs (AMD EPYC).", "HSE06 single point with band energies, 4 runs (11 atoms, bands at 5 k-points): from 13 s to 23 s (both of those: 10 k-points) on 16 vCPUs (Intel Xeon), summing to 70 s.", "icet and the learned potential PET-MAD, search for a special quasirandom structure, and its relaxation to start DFT from (110 atoms): 2.8 min on 4 vCPUs (Intel Xeon).", "r²SCAN+SOC single point with band energies, 2 runs (11 atoms, 10 k-points, bands at 5 k-points): 11 to 14 s each on 4 vCPUs (Intel Xeon).", "HSE06 single point with unfolded bands (110 atoms, 1 k-point, bands at 2 k-points): 18 min on 16 vCPUs (Intel Xeon).", "Together these used 6.3 vCPU-hours.", "Its runs, timed or not, include those on its pure end members."]}}